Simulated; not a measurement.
{"material": "amorphous HfSiO₄", "defect": "Ba in place of Hf", "method": "These results are calculated by density functional theory, in the hybrid HSE06 unless a key names another functional. The film is modelled by 6 periodic cells, with no surface, which were chosen from 8 for a low energy, a wide gap and few dangling bonds. First the learned potential PET-MAD-S 1.6 quenched them from the melt at about 70 K/ps, with springs to keep hot anions from pairing. r²SCAN then aged each by keeping whichever of over 100 local disturbances lowered it, and r²SCAN+rVV10 relaxed it to zero stress. Plain r²SCAN then relaxed its atoms once more. Each site is a random Hf atom of a cell. The film only relaxes about the defect, and isn't melted or annealed with it, so an impurity that was there during growth may be bonded otherwise. Our plane-wave PAW DFT code relaxed each charge at fixed volume and spin, first in r²SCAN (500 eV) from distorted starts and from the neighbouring charges' structures, and then in HSE06 (450 eV) from the best of those, at Γ. Spin–orbit coupling and zero-point motion are left out. Charged cells have Kumagai and Oba's correction, and vertical levels that of Gake et al., both in our own code, with the film's dielectric constants from perturbation theory in r²SCAN, at Γ in one to three of its cells.", "known_error": "In our tests, mostly on vacancies, H and main-group guests in oxides and nitrides, a site's thermodynamic level in HSE06 moved by 0.05 eV in VASP at the same structures (root mean square), by 0.2 in a cell four times as large, and by 0.2 with 60% more starts, which moved a mean of six sites by 0.1. Most hardly moved, and a few by 1 eV or more. Those starts moved HSE06's vertical levels by 0.4 eV, and formation energies in both HSE06 and r²SCAN by 0.2, apart from two sites in Si₃N₄. Where we compared them, HSE06's gaps of such cells lay from about 1.5 eV under measured ones (SiO₂ and AlN) to about 1 over (Nb₂O₅), so whether a level near an edge is in a real film's gap isn't settled.", "check_against_measurements": "In HSE06, eleven vertical levels in amorphous oxides were 0.9 eV from measured absorption, photoemission and detrapping energies (root mean square), which misses our bar of 0.6, though an absorption also has the attraction that these leave out. The error in a change was 1.2 eV, against 2.1 for predicting none. HSE06's thermodynamic levels in two silicate glasses failed against redox potentials in melts: under 80% of pairs were in order, and changes were worse than predicting none. A melt compensates each charge and these cells don't, and the errors follow the defect's charge, by about 1 eV for each unit.", "warnings": [], "definitions": "A level is the Fermi level at which two relaxed charges are equal in energy, whatever barrier lies between them. A vertical level keeps the atoms of its first charge, and has no attraction between electron and hole. Each method's edges are its own highest filled and lowest empty levels of the same cell with nothing added. They can be tail states, and they and the film's own traps can lie on the miscoordinated atoms that a fast quench leaves. U is the level at which a charge gains an electron less that at which it loses one. It is given only at sites where every carrier is on or beside the defect, and the spin on the Ba changes in both steps with no bond between anions made or broken, so its mean needn't be the difference of the mean levels. A carrier counts as spread if under about half of it lies in a sphere of 15 atoms' volume. So small a cell can't hold a shallow, hydrogen-like state. A state with no unpaired electron is spin-restricted. Each method has its own state of each charge, which is the lowest that it found, except that one with a spread carrier has to be 0.7 eV lower to count, and one with a carrier trapped elsewhere 0.5 eV. Charges that weren't tried can be lower, as the film itself can trap further carriers. A bond is any contact within 0.45 Å of the covalent radii's sum that no third atom bridges at over 80°. Formation energies have the Fermi level at the method's own valence edge, and exchange atoms with bcc Ba and hcp Hf. They leave out what the glass itself gained, where undoing the defect shows a gain. If the Ba held all the change, its formal valence would be the charge plus 4. An atom's spin or share is that in its Voronoi cell.", "charges_tried": ["0", "−1", "−2"], "site": "5 of 6", "place_angstrom": [7.52, 6.52, 8.94], "bonds_of_the_Hf_that_was_there_in_r2scan": "O at 1.96, O at 2.02, O at 2.03, O at 2.06, O at 2.22, O at 2.22 Å", "the_host_cells_atoms_by_number_of_bonds_in_r2scan": {"Hf": {"5": 5, "6": 9, "7": 4}, "O": {"2": 40, "3": 29, "4": 3}, "Si": {"4": 18}}, "structure_before_relaxing_made_from_the_r2scan_host": {"lattice_angstrom": [[11.917, 0.089, -0.048], [0.1, 10.959, -0.023], [-0.044, -0.022, 11.707]], "positions_angstrom": {"Hf1": [8.77, 1.28, 11.3], "Hf2": [3.52, 7.93, 1.06], "Hf3": [5.63, 10.28, 0.23], "Hf4": [7.26, 10.35, 9.0], "Hf5": [11.68, 1.98, 4.82], "Hf6": [3.83, 9.63, 4.35], "Hf7": [6.43, 8.06, 6.2], "Hf8": [4.87, 8.41, 9.19], "Hf9": [10.15, 3.34, 2.2], "Hf10": [7.11, 8.44, 2.9], "Hf11": [7.24, 3.29, 9.19], "Hf12": [11.33, 5.19, 5.19], "Hf13": [0.29, 3.2, 10.49], "Hf14": [1.76, 10.79, 9.39], "Hf15": [8.92, 8.49, 11.28], "Hf16": [0.06, 0.48, 0.44], "Hf17": [10.35, 4.05, 7.98], "O18": [3.36, 3.97, 8.41], "O19": [3.06, 6.53, 9.05], "O20": [10.43, 0.71, 10.25], "O21": [10.52, 1.32, 3.08], "O22": [12.01, 10.23, 8.63], "O23": [5.75, 6.94, 8.07], "O24": [9.33, 9.65, 9.22], "O25": [10.73, 4.71, 10.14], "O26": [1.11, 6.04, 4.98], "O27": [8.04, 8.33, 4.79], "O28": [8.25, 10.84, 2.82], "O29": [1.53, 7.56, 7.08], "O30": [10.36, 8.79, 5.96], "O31": [9.82, 6.41, 4.9], "O32": [5.85, 2.89, 10.71], "O33": [8.52, 4.91, 8.46], "O34": [10.9, 3.3, 6.06], "O35": [6.68, 6.6, 2.67], "O36": [0.69, 7.6, 9.62], "O37": [2.1, 0.93, 7.92], "O38": [6.04, 6.36, 5.38], "O39": [10.88, 8.17, 11.49], "O40": [10.05, 0.55, 7.5], "O41": [5.52, 9.01, 1.8], "O42": [1.62, 1.9, 5.44], "O43": [7.21, 8.32, 9.88], "O44": [6.12, 0.85, 1.35], "O45": [4.07, 4.96, 10.86], "O46": [11.17, 2.48, 0.46], "O47": [8.79, 6.39, 10.75], "O48": [5.72, 9.12, 4.58], "O49": [7.51, 0.25, 7.24], "O50": [1.34, 0.48, 1.91], "O51": [11.59, 3.72, 3.56], "O52": [8.39, 8.41, 1.4], "O53": [8.7, 1.75, 5.4], "O54": [8.72, 2.66, 7.79], "O55": [5.89, 9.38, 7.68], "O56": [8.45, 2.06, 1.49], "O57": [3.17, 10.62, 5.87], "O58": [5.26, 4.59, 3.55], "O59": [1.71, 7.49, 0.34], "O60": [3.64, 10.64, 0.53], "O61": [10.53, 9.63, 3.43], "O62": [11.61, 11.06, 5.31], "O63": [3.98, 2.03, 6.62], "O64": [7.8, 10.4, 11.31], "O65": [11.17, 5.58, 7.12], "O66": [5.84, 3.29, 7.88], "O67": [8.3, 7.44, 7.07], "O68": [1.64, 4.57, 10.28], "O69": [4.63, 8.21, 11.17], "O70": [11.74, 2.81, 8.69], "O71": [3.7, 0.37, 3.22], "O72": [0.91, 9.76, 11.18], "O73": [3.19, 7.84, 5.03], "O74": [5.96, 4.7, 0.99], "O75": [5.39, 10.35, 9.91], "O76": [4.39, 4.5, 6.05], "O77": [10.21, 10.81, 1.0], "O78": [7.63, 1.3, 9.68], "O79": [8.87, 3.71, 3.67], "O80": [2.84, 9.01, 8.9], "O81": [6.82, 2.05, 3.62], "O82": [2.78, 9.19, 2.49], "O83": [6.51, 5.19, 10.09], "O84": [8.66, 3.46, 10.85], "O85": [9.91, 4.9, 1.0], "O86": [6.94, 3.88, 5.46], "O87": [0.75, 8.63, 4.77], "O88": [1.23, 1.33, 10.74], "O89": [4.13, 6.35, 1.94], "Si90": [8.7, 1.27, 6.96], "Si91": [7.29, 1.24, 2.34], "Si92": [7.84, 2.89, 4.58], "Si93": [0.51, 8.15, 11.15], "Si94": [2.66, 1.13, 6.41], "Si95": [5.55, 4.38, 11.16], "Si96": [5.65, 4.84, 5.11], "Si97": [10.5, 10.73, 8.84], "Si98": [9.23, 7.66, 5.71], "Si99": [9.9, 10.86, 2.62], "Si100": [9.46, 4.92, 11.15], "Si101": [11.31, 9.56, 4.89], "Si102": [1.93, 7.63, 8.61], "Si103": [4.38, 3.44, 7.26], "Si104": [5.5, 5.56, 2.29], "Si105": [2.92, 10.8, 1.99], "Si106": [3.04, 4.97, 9.63], "Si107": [1.69, 7.47, 5.45], "Ba108": [7.52, 6.52, 8.94]}}, "gap_in_hse06_ev": 5.92, "gap_in_r2scan_ev": 4.71, "levels": [{"charges": "0/−1", "above_valence_edge_in_hse06_ev": 2.31, "below_conduction_edge_in_hse06_ev": 3.61, "above_valence_edge_in_r2scan_ev": 1.63, "notes_on_hse06": ["Here the spin changes on the atoms beside the Ba, and hardly on the Ba itself."]}, {"charges": "−1/−2", "above_valence_edge_in_hse06_ev": 1.46, "below_conduction_edge_in_hse06_ev": 4.46, "above_valence_edge_in_r2scan_ev": 0.61, "notes_on_hse06": ["Here the spin changes on the atoms beside the Ba, and hardly on the Ba itself."]}, {"charges": "0/−2", "above_valence_edge_in_hse06_ev": 1.88, "below_conduction_edge_in_hse06_ev": 4.04, "above_valence_edge_in_r2scan_ev": 1.12}], "vertical_levels": [{"from_charge": "−1", "to_charge": "−2", "above_valence_edge_in_hse06_ev": 3.4, "below_conduction_edge_in_hse06_ev": 2.52}], "states_in_hse06": [{"charge": "0", "unpaired_electrons": 0, "carriers": "on or beside the defect", "lowest_of_the_charges_tried_at_fermi_levels": "below 1.88 eV", "formation_energy_in_r2scan_ev": 4.7, "bonds_of_the_added_Ba": "O at 2.51, O at 2.56, O at 2.70, O at 2.74, O at 2.84, O at 2.87, O at 3.03, O at 3.04 Å", "new_bonds_between_anions": ["O24–O64 at 1.46 Å"], "other_minima": [{"uncorrected_energy_over_this_in_hse06_ev": -0.43, "unpaired_electrons": 0, "carriers": "some trapped elsewhere in the film"}, {"uncorrected_energy_over_this_in_hse06_ev": -0.09, "unpaired_electrons": 0, "carriers": "some trapped elsewhere in the film"}, {"uncorrected_energy_over_this_in_hse06_ev": 0.32, "unpaired_electrons": 0, "carriers": "some trapped elsewhere in the film"}], "unpaired_electrons_tried_in_either_method": [0, 2], "starts": {"HSE06": 5, "r²SCAN": 29}, "largest_force_ev_per_angstrom": 0.026, "relaxed_positions_of_atoms_that_moved_over_0.15_angstrom": {"Hf1": [6.94, 1.83, 11.44], "Hf2": [3.23, 7.93, 1.27], "Hf3": [5.74, 9.61, 0.46], "Hf4": [7.13, 10.44, 9.22], "Hf6": [4.02, 9.64, 4.28], "Hf7": [6.22, 7.88, 6.51], "Hf8": [5.23, 7.49, 9.56], "Hf10": [6.72, 7.91, 3.17], "Hf11": [7.26, 3.65, 8.97], "Hf13": [0.1, 2.98, 10.48], "Hf14": [2.08, 10.85, 9.46], "Hf15": [8.69, 8.3, 11.53], "Hf17": [10.21, 4.04, 7.9], "O18": [3.09, 4.16, 8.04], "O19": [3.02, 6.46, 9.35], "O20": [10.75, 1.11, 10.34], "O21": [10.81, 1.31, 3.06], "O22": [12.28, 10.78, 8.49], "O23": [5.32, 6.69, 7.74], "O24": [8.94, 9.39, 9.57], "O25": [10.39, 4.35, 10.11], "O26": [1.12, 6.27, 5.03], "O27": [8.48, 8.26, 3.96], "O28": [8.67, 10.9, 3.0], "O29": [1.76, 7.45, 7.26], "O31": [9.9, 6.3, 4.83], "O32": [5.65, 3.0, 10.46], "O33": [8.56, 5.07, 8.4], "O35": [6.47, 6.27, 2.11], "O37": [2.68, 0.93, 8.03], "O38": [6.26, 6.47, 4.85], "O39": [10.74, 8.16, 11.34], "O40": [9.8, 0.51, 7.76], "O41": [5.07, 8.8, 2.33], "O42": [1.64, 1.77, 5.62], "O43": [6.75, 8.54, 10.6], "O44": [6.5, 0.47, 1.35], "O45": [3.47, 4.36, 10.73], "O46": [11.53, 2.64, 0.63], "O47": [8.76, 6.4, 10.9], "O48": [5.87, 9.03, 4.84], "O49": [7.27, 0.27, 7.4], "O50": [1.46, 0.58, 1.75], "O52": [7.52, 8.74, 1.36], "O53": [8.53, 1.62, 5.49], "O54": [8.58, 2.73, 7.69], "O55": [6.02, 9.03, 8.23], "O57": [3.53, 10.75, 5.81], "O58": [5.16, 4.46, 3.45], "O59": [1.46, 7.55, 0.45], "O60": [3.67, 10.24, 0.62], "O61": [10.97, 9.61, 3.53], "O62": [11.39, 11.18, 5.52], "O63": [4.06, 2.32, 6.36], "O64": [8.71, 10.23, 10.73], "O66": [5.69, 3.65, 7.88], "O67": [8.2, 7.61, 6.54], "O68": [1.14, 4.52, 9.77], "O69": [4.44, 8.02, 11.42], "O70": [11.49, 2.47, 8.49], "O73": [3.32, 7.9, 5.11], "O74": [5.34, 4.26, 0.89], "O75": [5.9, 11.06, 10.69], "O76": [4.49, 4.82, 5.89], "O77": [10.53, 10.52, 1.16], "O78": [7.64, 1.54, 9.68], "O79": [8.95, 3.47, 3.69], "O80": [3.0, 8.99, 9.12], "O81": [6.86, 1.89, 3.56], "O82": [2.53, 9.26, 2.69], "O83": [5.75, 5.62, 10.24], "O84": [7.98, 3.81, 10.96], "O85": [9.81, 4.76, 0.98], "O86": [6.92, 3.88, 5.31], "O87": [0.97, 8.92, 5.29], "O88": [1.42, 1.43, 10.67], "O89": [3.81, 6.18, 1.92], "Si90": [8.5, 1.22, 7.06], "Si91": [7.59, 1.06, 2.4], "Si93": [0.4, 8.26, 11.16], "Si94": [2.93, 1.18, 6.44], "Si95": [5.05, 4.39, 11.02], "Si96": [5.73, 4.92, 4.88], "Si97": [11.1, 11.85, 8.73], "Si98": [9.21, 7.7, 5.25], "Si99": [10.25, 10.79, 2.71], "Si100": [9.2, 4.87, 11.18], "Si101": [11.43, 9.64, 5.09], "Si102": [2.1, 7.7, 8.78], "Si103": [4.33, 3.74, 7.07], "Si104": [5.17, 5.33, 2.1], "Si106": [2.66, 4.84, 9.43], "Si107": [1.84, 7.59, 5.63], "Ba108": [10.18, 7.45, 8.44]}}, {"charge": "−1", "unpaired_electrons": 1, "carriers": "on or beside the defect", "formation_energy_in_r2scan_ev": 6.33, "correction_included_in_hse06_ev": 0.05, "bonds_of_the_added_Ba": "O at 2.54, O at 2.57, O at 2.75, O at 2.75, O at 2.76, O at 2.88, O at 3.04, O at 3.06, O at 3.21 Å", "atoms_with_most_spin": [{"atom": "O33", "spin": 0.9, "from_the_added_atom_angstrom": 2.8, "bonds": "Hf at 2.24, Hf at 2.27, Ba at 2.76 Å"}], "other_minima": [{"uncorrected_energy_over_this_in_hse06_ev": -0.23, "unpaired_electrons": 1, "carriers": "some trapped elsewhere in the film"}, {"uncorrected_energy_over_this_in_hse06_ev": -0.14, "unpaired_electrons": 1, "carriers": "some trapped elsewhere in the film"}, {"uncorrected_energy_over_this_in_hse06_ev": 0.14, "unpaired_electrons": 1}, {"uncorrected_energy_over_this_in_hse06_ev": 0.77, "unpaired_electrons": 1}], "unpaired_electrons_tried_in_either_method": [1], "starts": {"HSE06": 6, "r²SCAN": 17}, "largest_force_ev_per_angstrom": 0.035, "relaxed_positions_of_atoms_that_moved_over_0.15_angstrom": {"Hf2": [3.3, 7.89, 1.2], "Hf3": [5.68, 9.8, 0.55], "Hf4": [7.36, 10.35, 9.13], "Hf5": [11.79, 1.9, 4.9], "Hf6": [4.05, 9.58, 4.32], "Hf7": [6.31, 7.77, 6.49], "Hf8": [5.72, 7.61, 9.64], "Hf10": [6.64, 7.81, 3.13], "Hf11": [7.09, 3.53, 9.34], "Hf12": [11.53, 5.11, 5.24], "Hf14": [1.75, 10.94, 9.26], "Hf15": [8.71, 8.31, 11.57], "Hf16": [0.17, 0.58, 0.43], "Hf17": [10.3, 3.88, 7.97], "O18": [3.19, 4.16, 8.24], "O19": [3.05, 6.66, 9.19], "O20": [10.44, 0.89, 10.16], "O21": [10.73, 1.34, 3.15], "O22": [11.98, 10.52, 8.39], "O23": [5.54, 6.68, 7.91], "O24": [9.38, 9.9, 8.75], "O25": [10.59, 4.63, 10.13], "O26": [1.3, 6.01, 5.18], "O27": [8.47, 8.06, 3.81], "O28": [8.53, 10.92, 2.95], "O30": [10.31, 8.67, 5.7], "O31": [10.11, 6.27, 4.67], "O32": [5.62, 2.96, 10.54], "O33": [8.57, 5.12, 8.67], "O35": [6.34, 6.14, 2.2], "O37": [2.36, 1.02, 7.85], "O38": [6.09, 6.45, 4.81], "O39": [10.73, 8.27, 11.33], "O40": [9.93, 1.06, 7.47], "O41": [5.0, 8.76, 2.37], "O42": [1.74, 1.82, 5.39], "O43": [7.65, 8.13, 9.89], "O44": [6.4, 0.5, 1.32], "O45": [3.64, 4.75, 10.83], "O47": [8.82, 6.32, 11.2], "O48": [5.9, 8.98, 4.83], "O49": [7.32, 0.45, 7.39], "O50": [1.46, 0.58, 1.86], "O51": [11.69, 3.69, 3.67], "O52": [7.33, 8.58, 1.24], "O53": [8.46, 1.85, 5.43], "O54": [8.42, 2.96, 7.74], "O55": [6.26, 9.06, 7.99], "O57": [3.55, 10.76, 5.81], "O58": [4.86, 4.44, 3.55], "O59": [1.49, 7.64, 0.39], "O60": [3.64, 10.24, 0.65], "O61": [10.86, 9.64, 3.32], "O63": [4.07, 2.33, 6.47], "O64": [8.3, 10.33, 11.13], "O66": [5.79, 3.63, 7.91], "O67": [8.27, 7.35, 6.38], "O68": [1.33, 4.8, 9.99], "O69": [4.69, 7.86, 11.48], "O71": [3.82, 0.3, 3.16], "O72": [0.79, 9.9, 11.04], "O73": [3.32, 7.87, 5.17], "O74": [5.25, 4.18, 1.02], "O75": [5.73, 9.87, 10.3], "O76": [4.42, 4.86, 6.06], "O77": [10.41, 10.87, 1.04], "O78": [7.57, 1.43, 9.78], "O80": [2.74, 9.23, 9.03], "O81": [6.8, 2.03, 3.47], "O82": [2.54, 9.2, 2.69], "O83": [6.12, 5.45, 10.35], "O84": [8.51, 3.54, 10.99], "O85": [10.12, 4.81, 1.09], "O86": [6.79, 3.95, 5.27], "O87": [0.85, 8.58, 4.89], "O88": [1.32, 1.46, 10.71], "O89": [3.68, 6.15, 1.97], "Si90": [8.42, 1.49, 7.0], "Si91": [7.45, 1.12, 2.33], "Si92": [7.72, 2.92, 4.47], "Si93": [0.4, 8.3, 11.12], "Si94": [2.92, 1.22, 6.34], "Si95": [5.17, 4.36, 11.13], "Si96": [5.54, 4.93, 4.92], "Si97": [10.49, 11.06, 8.67], "Si98": [9.25, 7.56, 5.1], "Si99": [10.11, 10.9, 2.65], "Si100": [9.44, 4.86, 11.32], "Si102": [2.03, 7.83, 8.72], "Si103": [4.37, 3.73, 7.21], "Si104": [5.0, 5.24, 2.17], "Si106": [2.82, 5.07, 9.51], "Si107": [1.83, 7.48, 5.59], "Ba108": [10.06, 7.44, 8.46]}}, {"charge": "−2", "unpaired_electrons": 0, "lowest_of_the_charges_tried_at_fermi_levels": "above 1.88 eV", "formation_energy_in_r2scan_ev": 6.95, "correction_included_in_hse06_ev": 0.46, "bonds_of_the_added_Ba": "O at 2.55, O at 2.57, O at 2.65, O at 2.75, O at 2.89, O at 2.89, O at 2.98, O at 2.99, O at 3.00 Å", "other_minima": [{"uncorrected_energy_over_this_in_hse06_ev": 0.26, "unpaired_electrons": 0}], "unpaired_electrons_tried_in_either_method": [0], "starts": {"HSE06": 3, "r²SCAN": 14}, "largest_force_ev_per_angstrom": 0.027, "relaxed_positions_of_atoms_that_moved_over_0.15_angstrom": {"Hf1": [8.9, 1.23, 11.22], "Hf2": [3.01, 8.01, 1.39], "Hf3": [5.44, 9.92, 0.62], "Hf7": [6.18, 7.82, 6.56], "Hf8": [5.32, 7.91, 9.68], "Hf10": [6.47, 7.87, 3.15], "Hf11": [7.33, 3.44, 9.19], "Hf15": [8.46, 8.25, 11.53], "Hf16": [0.25, 0.55, 0.5], "O18": [2.99, 4.07, 8.01], "O19": [2.91, 6.44, 9.31], "O20": [10.46, 0.79, 10.03], "O22": [12.01, 10.33, 8.39], "O23": [5.29, 6.84, 7.98], "O24": [9.35, 9.8, 8.73], "O25": [10.83, 4.91, 10.1], "O26": [1.25, 5.91, 5.2], "O27": [8.3, 8.1, 3.81], "O28": [8.48, 10.91, 2.83], "O29": [1.55, 7.49, 7.27], "O30": [10.14, 8.83, 5.64], "O31": [10.02, 6.38, 4.67], "O32": [6.61, 3.88, 10.97], "O33": [8.56, 4.95, 8.65], "O35": [6.13, 6.21, 2.2], "O37": [2.35, 0.97, 8.02], "O38": [6.04, 6.46, 4.85], "O39": [10.55, 8.27, 11.33], "O40": [10.04, 0.76, 7.26], "O41": [4.82, 8.89, 2.45], "O43": [7.42, 8.2, 9.86], "O44": [6.32, 0.58, 1.28], "O45": [4.17, 4.27, 10.23], "O47": [8.73, 6.25, 11.14], "O48": [5.75, 8.99, 4.89], "O49": [7.4, 0.35, 7.35], "O50": [1.38, 0.84, 2.06], "O52": [7.1, 8.62, 1.22], "O53": [8.48, 1.74, 5.33], "O54": [8.59, 2.72, 7.67], "O55": [6.07, 9.21, 7.96], "O57": [3.34, 10.67, 5.95], "O58": [4.81, 4.45, 3.57], "O59": [1.22, 7.58, 0.6], "O60": [3.54, 10.71, 0.8], "O61": [10.82, 9.64, 3.26], "O62": [11.74, 10.96, 5.27], "O63": [4.1, 2.18, 6.51], "O64": [8.32, 10.28, 11.12], "O65": [11.01, 5.56, 7.1], "O66": [5.68, 3.48, 8.12], "O67": [8.16, 7.44, 6.41], "O68": [1.64, 4.4, 10.32], "O69": [4.17, 8.26, 11.58], "O71": [3.74, 0.44, 3.42], "O73": [3.18, 7.86, 5.17], "O74": [4.74, 4.44, 0.94], "O75": [5.63, 9.99, 10.36], "O76": [4.53, 4.75, 6.12], "O77": [10.43, 10.91, 1.01], "O78": [7.49, 1.39, 9.82], "O80": [2.77, 9.01, 9.1], "O81": [6.82, 2.07, 3.4], "O82": [2.37, 9.44, 2.77], "O83": [5.64, 6.31, 10.81], "O84": [9.06, 3.32, 10.68], "O85": [10.1, 4.76, 0.98], "O86": [6.84, 3.93, 5.24], "O87": [0.68, 8.41, 4.94], "O89": [3.46, 6.33, 2.23], "Si90": [8.55, 1.31, 6.88], "Si91": [7.44, 1.16, 2.24], "Si92": [7.76, 2.9, 4.43], "Si93": [0.22, 8.23, 11.2], "Si94": [2.83, 1.18, 6.48], "Si95": [5.33, 4.79, 11.2], "Si96": [5.57, 4.9, 4.92], "Si97": [10.51, 10.89, 8.59], "Si98": [9.13, 7.66, 5.1], "Si99": [10.08, 10.91, 2.6], "Si102": [1.95, 7.64, 8.81], "Si103": [4.36, 3.6, 7.24], "Si104": [4.76, 5.36, 2.24], "Si105": [2.85, 10.96, 2.24], "Si106": [2.91, 4.8, 9.45], "Si107": [1.72, 7.38, 5.64], "Ba108": [9.83, 7.28, 8.58]}}]}